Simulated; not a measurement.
{"formula": "ZrVMo14", "space_group": "Cmmm", "property": "plasma frequency and Fermi velocity", "method": {"name": "r²SCAN", "program": "The DFT code and BoltzTraP2 26.3.1", "known_error": "In our tests on 28 metals, its plasma frequencies missed the measured ones by 13% in the median and were mostly too high, most of all in the magnets Fe and FeSn, at 1.7 and 2.6 times the measured."}, "notes": ["BoltzTraP2 interpolated the bands from 2496 irreducible k-points. The sums over the Fermi surface are at 300 K, without spin–orbit coupling. The plasma frequency is Drude's, unscreened. All electrons are taken to have one mean free path λ, which isn't calculated. Correlations that make electrons heavier are left out."], "values": {"plasma_frequency_eV": 6.9, "rms_fermi_velocity_1e5_m_per_s": 7.49, "resistivity_times_mean_free_path_1e-16_ohm_m2": 8.33, "lowest_plasma_frequency_eV": 6.32, "highest_plasma_frequency_eV": 7.23, "resistivity_times_mean_free_path_along_best_axis_1e-16_ohm_m2": 7.64, "resistivity_times_mean_free_path_along_worst_axis_1e-16_ohm_m2": 9.65}, "structure": {"cell": {"a": 6.314, "b": 8.947, "c": 8.942}, "sites": [["Zr", "2a", 0, 0, 0], ["V", "2b", 0.5, 0, 0], ["Mo", "2c", 0.5, 0, 0.5], ["Mo", "2d", 0, 0, 0.5], ["Mo", "4e", 0.25, 0.25, 0], ["Mo", "4f", 0.25, 0.25, 0.5], ["Mo", "8n", 0, 0.2516, 0.2506], ["Mo", "8o", 0.2539, 0, 0.2548]], "relaxed_in": "r²SCAN", "starting_structure": "a calculated one from the Alexandria database"}, "ground_state": {"method": "r²SCAN", "program": "dft", "energy_above_hull_meV_per_atom": 38, "magnetic_order": "none"}, "notes_on_the_results": {"notes": ["The plasma frequency is 7.23 eV along a, 7.13 along b and 6.32 along c, with a root mean square of 6.90. On their own k-mesh, these sums have 0.51 states per eV and atom at the Fermi level.", "The resistivity times λ is 7.64 × 10⁻¹⁶ Ω m² along a, 7.97 along b and 9.65 along c, with a harmonic mean of 8.33."]}, "run_times": {"this_property": ["r²SCAN single point with band energies, 13 runs (16 atoms, 245 k-points): from 16 s (bands at 64 k-points) to 87 s (bands at 320 k-points) on 16 vCPUs, summing to 7.9 min.", "BoltzTraP2, band interpolation and Boltzmann transport, 5 runs (16 atoms): from 9 s (17 bands, 64 irreducible k-points) to 59 s (20 bands, 2,496 irreducible k-points) on 4 vCPUs (AMD EPYC), summing to 2.1 min.", "Together these used 2.3 vCPU-hours."]}}